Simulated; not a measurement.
{"formula": "NH4In(HPO3)2", "space_group": "P6_3mc", "property": "electric field gradients and quadrupole couplings", "method": {"name": "r²SCAN+rVV10", "program": "dft", "known_error": "In our tests on 74 crystals, 83 quadrupole couplings of various elements lay typically 10% from the measured ones, and within 25% four times in five, though small ones can be far off."}, "notes": ["The gradients are for atoms at rest. Vzz is the tensor's principal value of largest size. A coupling is the size of eQVzz/h, for the isotope's tabulated quadrupole moment Q (Stone, IAEA, INDC(NDS)-0833, 2021). A site's number counts its element's sites in the structure's order.", "Spin–orbit coupling is left out, which can move the gradients at and beside In. In our tests it moved some heavy elements' by next to nothing, and Bi's in Bi₂Se₃ by over half.", "Our tests had no ²H, and no ¹⁴N in a molecule. Where water or a CH₃, NH₃ or NH₄ group turns, a measured coupling is an average, and can be far smaller.", "The remaining notes are on the crystal's structure and ground state.", "The gap in r²SCAN+rVV10 is typically 20 to 30% too narrow, by our tests."], "structure": {"cell": {"a": 5.456, "c": 13.004}, "sites": [["N", "2b", "1/3", "2/3", 0], ["H", "2a", 0, 0, 0.2439], ["H", "2b", "1/3", "2/3", 0.4384], ["H", "2b", "1/3", "2/3", 0.9214], ["H", "6c", 0.4354, 0.5646, 0.0266], ["In", "2b", "1/3", "2/3", 0.7013], ["P", "2a", 0, 0, 0.1364], ["P", "2b", "1/3", "2/3", 0.3307], ["O", "6c", 0.1542, 0.8458, 0.5996], ["O", "6c", 0.4886, 0.5114, 0.2998]], "relaxed_in": "r²SCAN+rVV10", "starting_structure": "a measured one from the Crystallography Open Database"}, "values": {"sites": {"N": {"Vzz_1e21_V_per_m2": -0.046, "asymmetry": 0.0, "isotope": "14N", "quadrupole_coupling_size_MHz": 0.022, "highest_NQR_line_MHz": 0.017}, "H1": {"Vzz_1e21_V_per_m2": 1.67, "asymmetry": 0.0, "isotope": "2H", "quadrupole_coupling_size_MHz": 0.116, "highest_NQR_line_MHz": 0.087}, "H2": {"Vzz_1e21_V_per_m2": 1.7, "asymmetry": 0.0, "isotope": "2H", "quadrupole_coupling_size_MHz": 0.118, "highest_NQR_line_MHz": 0.088}, "H3": {"Vzz_1e21_V_per_m2": 3.2, "asymmetry": 0.0, "isotope": "2H", "quadrupole_coupling_size_MHz": 0.221, "highest_NQR_line_MHz": 0.166}, "H4": {"Vzz_1e21_V_per_m2": 3.08, "asymmetry": 0.04, "isotope": "2H", "quadrupole_coupling_size_MHz": 0.213, "highest_NQR_line_MHz": 0.161}, "In": {"Vzz_1e21_V_per_m2": 0.68, "asymmetry": 0.0, "Vzz_axis": "along c", "isotope": "115In", "quadrupole_coupling_size_MHz": 12.6, "highest_NQR_line_MHz": 2.1}, "P1": {"Vzz_1e21_V_per_m2": -1.99, "asymmetry": 0.0}, "P2": {"Vzz_1e21_V_per_m2": -1.52, "asymmetry": 0.0}, "O1": {"Vzz_1e21_V_per_m2": 8.29, "asymmetry": 0.51, "isotope": "17O", "quadrupole_coupling_size_MHz": 5.13, "highest_NQR_line_MHz": 1.47}, "O2": {"Vzz_1e21_V_per_m2": 10.1, "asymmetry": 0.3, "isotope": "17O", "quadrupole_coupling_size_MHz": 6.23, "highest_NQR_line_MHz": 1.84}}}, "ground_state": {"method": "r²SCAN+rVV10", "program": "dft", "energy_above_hull_meV_per_atom": 12, "magnetic_order": "none"}, "notes_on_the_results": {"notes": ["By Löwdin's projections, In's p orbital along the axis of Vzz holds 0.39 electrons, and the two across it 0.39 each on average. These counts move charge from anions to cations, so they compare only between sites with like neighbours, and to about 0.03 electron. In our tests an imbalance of under 0.2 electron followed the gradient poorly."]}, "run_times": {"this_property": ["r²SCAN+rVV10 single point with electric field gradients (32 atoms, 147 k-points): 8 s on 16 vCPUs (AMD EPYC).", "r²SCAN+rVV10 single point (32 atoms, 147 k-points): 9 s on 16 vCPUs (AMD EPYC).", "Together these used 4.5 vCPU-minutes."]}}